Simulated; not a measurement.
{"formula": "InGaF4", "space_group": "C2/m", "property": "refractive index and optical absorption", "method": {"name": "r²SCAN by independent particles, moved to HSE06's gap, without excitons, local fields, phonons or spin–orbit coupling", "program": "dft", "known_error": "In our tests on 54 crystals with direct gaps over 1.2 eV, it missed the refractive index measured below the gap by 3% on average, while Abbe numbers were about a quarter too high, and absorption near the edge was often only half the measured."}, "notes": ["The onsets share the error of HSE06's gap. In our tests on 31 oxides and halides of Zn, Cd, Ga, In, Ge, Sn or Sb, HSE06's gap was nearly always narrower than the measured one, by 0.55 eV on average.", "Coordinates of k are in the reciprocal axes of the conventional cell.", "The remaining notes are on the crystal's structure and ground state.", "The gap of a halide in r²SCAN is typically 25 to 35% too narrow, by our tests."], "values": {"refractive_index_at_long_wavelengths": 1.8, "electronic_permittivity": 3.26, "refractive_index_at_589_nm": 1.87, "refractive_index_at_589_nm_by_polarisation": {"perpendicular to the ab plane": 1.78, "along a": 1.85, "along b": 1.98}, "birefringence_at_long_wavelengths": 0.144, "birefringence_at_589_nm": 0.205, "abbe_number": 15, "onset_of_direct_absorption_at_1_per_μm_eV": 3.84, "onset_above_band_gap_eV": 0.52, "onset_of_direct_absorption_at_10_per_μm_eV": 3.97, "direct_absorption_at_589_nm_per_μm": 0, "efficiency_of_an_ideal_solar_cell_0.5_μm_thick_by_direct_absorption_percent": 0.2}, "structure": {"cell": {"a": 7.504, "b": 7.32, "c": 7.323, "beta": 120.02}, "sites": [["In", "4i", 0.2559, 0, 0.4855], ["Ga", "4e", 0.25, 0.25, 0], ["F", "4g", 0, 0.1964, 0], ["F", "4i", 0.2615, 0, 0.9225], ["F", "8j", 0.1016, 0.3097, 0.7172]], "relaxed_in": "r²SCAN", "starting_structure": "a calculated one from the Open Quantum Materials Database"}, "ground_state": {"method": "r²SCAN", "program": "dft", "energy_above_hull_meV_per_atom": 11, "magnetic_order": "none"}, "notes_on_the_results": {"notes": ["Every transition is moved up by 0.57 eV, which makes the least direct gap 3.55 eV, as in HSE06. The band gap in HSE06 is 3.32 eV, and without phonons nothing is absorbed between the two.", "The transition across r²SCAN's least direct gap, at the zone-boundary point k = (0, 0, 0.5), is forbidden or nearly so: its Kane energy 2|p|²/m is under 0.01 eV. The first transition at that point whose mean Kane energy is 1 eV or more lies 1.04 eV higher.", "Some polarisation reaches 1 per μm at 3.83 eV, and at 5.19 eV all of them do, a spread of 1.36 eV. The first polarisation lies along b and the last perpendicular to the ab plane, 90° apart.", "Up to 11 eV, the mean ε₂, smoothed by 0.1 eV, has peaks of 3.4 at 4.7 eV, 3.3 at 5.5 eV, 4.9 at 6.7 eV and 1.6 at 8.0 eV.", "The remaining notes are on the crystal's structure and ground state.", "The crystal lies 11 meV per atom above another structure of this formula, one from OQMD in space group C2/c."]}, "run_times": {"this_property": ["HSE06 single point with band energies (12 atoms, 75 k-points, bands at 4 k-points): 18 s on 16 vCPUs (AMD EPYC).", "r²SCAN single point with independent-particle optics (12 atoms, 100 k-points, 92 bands, k·p interpolation between the k-points): 54 s on 4 vCPUs (AMD EPYC).", "r²SCAN single point with independent-particle optics (12 atoms, 100 k-points, 1 k-point for the optics, 20 empty bands): 16 s on 4 vCPUs (AMD EPYC).", "Together these used 9.5 vCPU-minutes."]}}